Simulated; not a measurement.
{"formula": "CsNaPbF6", "space_group": "P312", "property": "refractive index and optical absorption", "method": {"name": "r²SCAN by independent particles, moved to HSE06's gap, without excitons, local fields, phonons or spin–orbit coupling", "program": "dft", "known_error": "In our tests on 54 crystals with direct gaps over 1.2 eV, it missed the refractive index measured below the gap by 3% on average, while Abbe numbers were about a quarter too high, and absorption near the edge was often only half the measured."}, "notes": ["If p, d or f levels of Pb form a band edge, spin–orbit coupling mixes them, which can brighten a weak or forbidden transition, though not one that parity forbids, and can shrink the spread between polarisations.", "The onsets rest on HSE06's gap, which is too narrow in such halides, and leave out excitons, which lower a real edge and so take back part of that error. In our tests on five, that gap lay from 1.5 eV under the measured edge of absorption to 0.3 above it.", "The remaining notes are on the crystal's structure and ground state.", "The gap of a halide in r²SCAN is typically 25 to 35% too narrow, by our tests."], "values": {"refractive_index_at_long_wavelengths": 1.43, "electronic_permittivity": 2.04, "refractive_index_at_589_nm": 1.44, "birefringence_at_long_wavelengths": 0.004, "birefringence_at_589_nm": 0.004, "abbe_number": 49, "onset_of_direct_absorption_at_1_per_μm_eV": 5.91, "onset_above_band_gap_eV": 0.15, "onset_of_direct_absorption_at_10_per_μm_eV": 6.26, "direct_absorption_at_589_nm_per_μm": 0, "efficiency_of_an_ideal_solar_cell_0.5_μm_thick_by_direct_absorption_percent": 0.0}, "structure": {"cell": {"a": 5.92, "c": 6.335}, "sites": [["Cs", "1a", 0, 0, 0], ["Na", "1d", "1/3", "2/3", 0.5], ["Pb", "1f", "2/3", "1/3", 0.5], ["F", "6l", 0.3954, 0.0282, 0.6856]], "relaxed_in": "r²SCAN", "starting_structure": "a calculated one from the Alexandria database"}, "ground_state": {"method": "r²SCAN", "program": "dft", "energy_above_hull_meV_per_atom": 23, "magnetic_order": "none"}, "notes_on_the_results": {"notes": ["Every transition is moved up by 1.25 eV, which makes the least direct gap 5.80 eV, as in HSE06. The band gap in HSE06 is 5.76 eV, and without phonons nothing is absorbed between the two.", "The transition across r²SCAN's least direct gap, at Γ, is weak: its Kane energy 2|p|²/m is 0.03 eV, as a mean over polarisations (0.04 across c and 0.00 along c). That is summed over the 2 transitions within about 0.03 eV of the lowest. The first transition at that point whose mean Kane energy is 1 eV or more lies 0.45 eV higher.", "Some polarisation reaches 1 per μm at 5.84 eV, and at 6.03 eV all of them do, a spread of 0.20 eV. By axis, it is first reached at 6.03 eV across c and 5.84 eV along c.", "Up to 13 eV, the mean ε₂, smoothed by 0.1 eV, has 6 peaks, of which the lowest in energy and the most prominent are 2.1 at 6.7 eV, 4.7 at 8.3 eV, 0.71 at 10.7 eV and 1.6 at 12.4 eV."]}, "run_times": {"this_property": ["HSE06 single point with band energies (9 atoms, 48 k-points, bands at 4 k-points): 26 s on 16 vCPUs (Intel Xeon).", "r²SCAN single point with independent-particle optics (9 atoms, 5×5×5 k-mesh, 74 bands, k·p interpolation between the k-points): 22 s on 4 vCPUs (Intel Xeon).", "r²SCAN single point with independent-particle optics (9 atoms, 5×5×5 k-mesh, 1 k-point for the optics, 22 empty bands): 14 s on 4 vCPUs (Intel Xeon).", "Together these used 9.3 vCPU-minutes."]}}